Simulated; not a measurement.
{"material": "P4/mbm Hf₃Ge₂(111) on I4₁md TaAs(101)", "family": "joints between two conductors", "design": {"substrate": "TaAs", "film": "Hf3Ge2", "fit": 1}, "method": "One abrupt interface between two stoichiometric slabs in vacuum, at 0 K, with the film strained to the substrate. Indices are on the axes of each space group's standard setting. Each crystal was relaxed beforehand in r²SCAN+rVV10 in VASP. The learned potential PET-MAD ranked its faces and endings, and with D3 chose the arrangement, and but for magnetic metals and some other magnets set the film's thinning and inner displacements and each slab's far face, which DFT holds as they are. r²SCAN+rVV10 in our DFT code (PAW, 480 eV, dipole correction) relaxed up to 6 Å on each side of the interface, and the same atoms of each slab alone, for up to three pairs of endings. The values are those of the pair with the highest work of separation less the cost of its two cuts, which is the potential's less what the bare slabs gain in DFT.", "check_against_measurements": {"summary": "The works were compared with published values for 30 pairs. The 6 pairs of solid elements, whose values rest on estimated surface energies, were 0.27 J/m² off (root mean square), but the 24 of a metal on a carbide, nitride or boride, mostly measured as liquid drops and then raised by 28% (the median by which the solid metals' calculated surface energies exceed their liquids' measured surface tensions), were 1.3 J/m² too high on average, and their differences hardly beat predicting none (1.15 against 1.26 J/m²). The work functions of 41 faces, nearly all of elements, were 0.31 eV off, and 0.11 eV too low on average. Works between other compounds, and the distance, are unchecked. About a fifth of the library was added after this comparison: most of its magnets, ordered alloys and semimetals, every crystal of over 24 atoms, and those with Pr, Nd or a noble gas.", "properties": {"work of separation": {"bar": "missed, with an error in a change of 1.18 J/m², against a bar of 0.45 and 1.44 for predicting no change", "least_change_taken_as_resolved": "1.45 J/m²"}, "contact potential": {"bar": "missed, with an error in a change of 0.41 eV, against a bar of 0.30 and 0.82 for predicting no change", "least_change_taken_as_resolved": "0.45 eV"}}}, "warnings": ["Nothing tests how far the two crystals would react in time, or whether this interface could be grown. Other faces, endings or oxygen contents can give very different values."], "caution": "Some of these results are doubtful; see the notes after them.", "substrate": {"formula": "TaAs", "space_group": "I4_1md", "lattice_lengths_A": [3.437, 3.437, 11.67], "face": "(101)", "cells_in_the_ending": 1, "outer_planes_before_relaxing": "As, Ta at 0.6 Å, Ta at 1.4 Å, As at 2.5 Å", "on_the_relaxed_bare_face": "each element's outermost atom lies at a depth of 0.0 Å for As and 0.8 Å for Ta", "bare_work_function_eV": 4.68}, "film": {"formula": "Hf3Ge2", "space_group": "P4/mbm", "lattice_lengths_A": [7.088, 7.088, 3.684], "face": "(111)", "cells_in_the_ending": 1, "outer_planes_before_relaxing": "Hf, Ge at 0.3 Å, Hf₄ at 1.0 Å, HfGe at 1.9 Å", "on_the_relaxed_bare_face": "each element's outermost atom lies at a depth of 0.0 Å for Ge and 0.0 Å for Hf", "note": "The lattice lengths are the unstrained crystal's, and the bare levels the strained film's.", "bare_work_function_eV": 3.93}, "fit": "1 cell of Hf₃Ge₂(111) on 3 of TaAs(101), with [10-1] along [1-3-1], in 62.7 Å² and 88 atoms; the film is strained by +2.9% and −2.2% in the plane and −0.3% along its normal", "values": {"work_of_separation_J_per_m2": 3.53, "shortest_distance_across_A": 2.51, "contact_potential_eV": -0.75}, "standard_errors": {}, "definitions": {"work_of_separation_J_per_m2": "The energy to part the interface into two relaxed slabs, with the film still strained.", "shortest_distance_across_A": "The shortest distance between an atom of the substrate and one of the film.", "contact_potential_eV": "The film's work function less the substrate's, on the bare faces that join."}, "search": ["the learned potential PET-MAD, with D3's dispersion, relaxed 96 placings of 6 pairs of endings, and has a work of separation of 3.76 J/m² for this one", "TaAs ends, before relaxing and in one cell of its face, in As, Ta at 0.6 Å, Ta at 1.4 Å, As at 2.5 Å", "Hf₃Ge₂ ends, before relaxing and in one cell of its face, in Hf, Ge at 0.3 Å, Hf₄ at 1.0 Å, HfGe at 1.9 Å"], "other_endings": ["in the same DFT with Hf₃Ge₂ ending in Ge₂, HfGe at 0.6 Å, Hf₄ at 1.5 Å, HfGe at 2.3 Å, which ranks 0.20 J/m² behind: contact potential −0.05 eV and work of separation 3.34 J/m², with a bare work function of 4.63 eV for Hf₃Ge₂ and Hf–As nearest across (its joined cell's furthest atom, of As, moved 0.80 Å)", "in the same DFT with Hf₃Ge₂ ending in Ge, HfGe at 0.6 Å, Hf₄ at 1.5 Å, HfGe at 2.3 Å (the cut goes through a plane of Ge₂, and leaves it partly filled, with Ge), which ranks 0.36 J/m² behind: contact potential −0.32 eV and work of separation 3.15 J/m², with a bare work function of 4.35 eV for Hf₃Ge₂ and Hf–As nearest across (its joined cell's furthest atom, of Ge, moved 0.71 Å)"], "bonding": "shortest distance across 2.51 Å (Ge–As, the film's atom first); contacts within 1.17 times their covalent radii and 0.7 Å of both atoms' shortest: Ge–As 1.6 per nm² at 2.51 Å, Ge–Ta 4.8 per nm² at 2.68–2.87 Å, Hf–As 15.9 per nm² at 2.71–3.07 Å, Hf–Ta 15.9 per nm² at 2.75–3.52 Å", "structure": {"cell_A": [[-5.156, -6.083, 0.0], [5.156, -6.083, 0.0], [0.0, 0.0, 38.4]], "symbols": "As Ta Ta As As Ta Ta As As Ta Ta As As Ta Ta As As Ta Ta As As Ta Ta As As Ta Ta As As Ta Ta As As Ta Ta As As Ta Ta As As Ta Ta As As Ta Ta As Ge Ge Hf Ge Hf Hf Hf Hf Ge Hf Ge Ge Hf Ge Hf Hf Hf Hf Ge Hf Ge Ge Hf Ge Hf Hf Hf Hf Ge Hf Ge Ge Hf Ge Hf Hf Hf Hf Ge Hf", "substrate_atoms": 48, "positions_from_the_learned_potential_A": [[-0.02, -4.14, 6.85], [3.44, -6.24, 8.15], [-1.72, -3.73, 8.82], [0.0, -1.77, 9.33], [-0.0, -5.04, 10.3], [3.44, -7.44, 11.33], [-1.72, -4.62, 12.18], [0.0, -2.75, 12.71], [0.0, -6.04, 13.54], [-1.74, -2.32, 14.66], [-1.72, -5.59, 15.46], [-0.01, -3.74, 15.92], [3.42, -7.0, 16.89], [-1.37, -3.22, 18.06], [0.13, -0.4, 18.63], [0.16, -4.87, 19.5], [3.42, -4.14, 6.85], [-3.44, -6.24, 8.15], [1.72, -3.73, 8.82], [-1.72, -7.85, 9.33], [3.44, -5.04, 10.3], [-3.44, -7.44, 11.33], [1.72, -4.62, 12.18], [-1.72, -8.83, 12.71], [3.44, -6.04, 13.54], [1.72, -2.34, 14.58], [1.72, -5.64, 15.45], [-1.71, -9.83, 15.93], [-3.44, -7.07, 16.74], [1.72, -3.42, 17.78], [-1.85, -6.48, 18.63], [3.28, -4.88, 19.51], [-3.46, -4.14, 6.85], [0.0, -6.24, 8.15], [-0.0, -9.81, 8.82], [1.72, -7.85, 9.33], [-3.44, -5.04, 10.3], [-0.0, -7.44, 11.33], [0.0, -10.71, 12.18], [1.72, -8.83, 12.71], [-3.44, -6.04, 13.54], [0.02, -8.4, 14.66], [0.01, -11.68, 15.46], [1.72, -9.78, 16.15], [0.02, -7.0, 16.89], [-0.35, -9.3, 18.07], [1.71, -6.94, 18.98], [-3.44, -4.27, 19.14], [-2.18, -2.76, 31.53], [0.47, -8.84, 31.55], [-3.43, -5.12, 30.94], [-3.43, -7.83, 30.88], [-0.88, -6.9, 30.08], [4.32, -6.9, 30.09], [-0.09, -3.74, 30.06], [-1.63, -9.83, 30.07], [1.72, -5.85, 29.73], [1.72, -8.49, 29.0], [-2.06, -4.87, 28.57], [0.34, -10.95, 28.57], [-3.44, -7.26, 28.11], [1.72, -3.87, 27.87], [-0.87, -8.95, 27.12], [-0.85, -2.86, 27.12], [0.01, -5.92, 27.14], [3.43, -5.92, 27.14], [1.72, -7.99, 26.4], [-3.43, -4.57, 26.14], [-2.04, -6.96, 25.68], [0.32, -0.88, 25.68], [1.72, -3.26, 25.19], [1.72, -5.9, 24.82], [-0.85, -11.05, 24.2], [-0.86, -4.96, 24.2], [0.03, -7.98, 24.12], [3.41, -7.98, 24.13], [1.72, -10.09, 23.51], [-3.43, -6.7, 23.32], [-2.03, -9.06, 22.76], [0.32, -2.97, 22.76], [1.72, -5.33, 22.12], [1.72, -8.0, 21.66], [4.25, -7.07, 21.23], [-0.81, -7.07, 21.22], [-0.0, -10.16, 21.29], [-1.72, -4.08, 21.29], [-3.44, -6.21, 20.77], [1.72, -2.69, 20.42]], "relaxed_positions_A": [[-0.02, -4.14, 6.85], [3.44, -6.24, 8.15], [-1.72, -3.73, 8.82], [0.0, -1.77, 9.33], [-0.0, -5.04, 10.3], [3.44, -7.44, 11.33], [-1.72, -4.62, 12.18], [0.0, -2.75, 12.71], [0.0, -6.04, 13.54], [-1.75, -2.32, 14.68], [-1.72, -5.61, 15.47], [0.01, -3.76, 15.93], [3.41, -7.02, 16.95], [-1.4, -3.26, 18.02], [0.13, -0.39, 18.64], [0.16, -4.83, 19.53], [3.42, -4.14, 6.85], [-3.44, -6.24, 8.15], [1.72, -3.73, 8.82], [-1.72, -7.85, 9.33], [3.44, -5.04, 10.3], [-3.44, -7.44, 11.33], [1.72, -4.62, 12.18], [-1.72, -8.83, 12.71], [3.44, -6.04, 13.54], [1.72, -2.33, 14.59], [1.72, -5.66, 15.45], [-1.73, -9.85, 15.93], [-3.44, -7.07, 16.77], [1.72, -3.39, 17.78], [-1.85, -6.48, 18.64], [3.28, -4.83, 19.53], [-3.46, -4.14, 6.85], [0.0, -6.24, 8.15], [-0.0, -9.81, 8.82], [1.72, -7.85, 9.33], [-3.44, -5.04, 10.3], [-0.0, -7.44, 11.33], [0.0, -10.71, 12.18], [1.72, -8.83, 12.71], [-3.44, -6.04, 13.54], [0.03, -8.4, 14.68], [-0.0, -11.69, 15.47], [1.72, -9.81, 16.13], [0.03, -7.02, 16.95], [-0.32, -9.34, 18.03], [1.72, -6.94, 19.04], [-3.44, -4.21, 19.18], [-2.18, -2.69, 31.57], [0.47, -8.77, 31.59], [-3.44, -5.04, 30.98], [-3.44, -7.76, 30.92], [-0.88, -6.82, 30.12], [4.32, -6.82, 30.13], [-0.09, -3.67, 30.11], [-1.63, -9.75, 30.11], [1.72, -5.78, 29.77], [1.72, -8.42, 29.04], [-2.06, -4.79, 28.61], [0.34, -10.88, 28.61], [-3.44, -7.19, 28.15], [1.72, -3.79, 27.91], [-0.87, -8.87, 27.16], [-0.85, -2.79, 27.16], [0.01, -5.84, 27.18], [3.43, -5.84, 27.18], [1.72, -7.92, 26.44], [-3.44, -4.49, 26.18], [-2.06, -6.89, 25.71], [0.34, -0.81, 25.71], [1.72, -3.19, 25.23], [1.72, -5.83, 24.85], [-0.86, -10.98, 24.22], [-0.86, -4.89, 24.22], [0.0, -7.92, 24.18], [3.43, -7.92, 24.18], [1.72, -10.0, 23.55], [-3.44, -6.6, 23.32], [-2.05, -8.98, 22.77], [0.33, -2.9, 22.77], [1.72, -5.26, 22.14], [1.72, -7.94, 21.74], [4.26, -6.96, 21.28], [-0.82, -6.96, 21.28], [-0.01, -10.07, 21.31], [-1.71, -3.99, 21.31], [-3.44, -6.14, 20.78], [1.72, -2.63, 20.42]], "largest_force_eV_per_A": 0.046}, "notes_on_the_results": {"warnings": ["TaAs has few states at its Fermi level, which its faces, strain or doping can therefore move, and it's calculated without spin–orbit coupling."]}, "run_times": ["structure search with the learned potential PET-MAD and D3 (88 atoms): 272 s on 16 vCPUs (AMD EPYC).", "r²SCAN+rVV10 relaxation of a slab in our DFT code, 7 runs (40 to 88 atoms): 75 to 241 s each on 16 vCPUs (AMD EPYC, Intel Xeon).", "r²SCAN+rVV10 single point of a slab in our DFT code, 3 runs (88 atoms): 427 to 586 s each on 60 vCPUs (Intel Xeon).", "r²SCAN+rVV10 single point of a slab in our DFT code, 4 runs (40 to 48 atoms): 164 to 203 s each on 16 vCPUs (AMD EPYC, Intel Xeon)."]}